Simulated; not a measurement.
{"formula": "CoSi", "space_group": "P2_1/c", "property": "Bader charges", "method": {"name": "r²SCAN, with Bader's analysis of the density", "program": "our DFT code", "known_error": "In our tests on over 100 crystals, our DFT code's and VASP's mean charges of an element differed by 0.01 e in the median, and by about 0.3 e at most, in perchlorates, where our DFT code's match a calculation with all the electrons."}, "notes": ["A Bader charge is not an oxidation state: in a salt it's usually smaller, and in an alloy it also counts how the atoms share the space.", "Our own script averages the atoms' charges, and gives any maximum of the density on a bond between two like atoms of a non-metal or metalloid to those atoms.", "Electrons between the atoms, as in an electride, count as an atom's unless the density has a maximum there.", "The remaining notes are on the crystal's structure and ground state.", "r²SCAN puts the magnetic metals Cr, Fe and Co too low in energy beside many of their compounds, so one that has been made can seem unstable, most of all where that element is among its competing phases."], "caution": "The crystal's structure or ground state is in some doubt; see the notes after the results.", "structure": {"cell": {"a": 4.317, "b": 4.336, "c": 5.139, "beta": 118.69}, "sites": [["Co", "4e", 0.1969, 0.1482, 0.3987], ["Si", "4e", 0.3041, 0.6496, 0.5848]], "relaxed_in": "r²SCAN", "starting_structure": "a calculated one from the Alexandria database"}, "values": {"mean_charges_e": {"Co": -0.57, "Si": 0.57}, "mean_basin_volumes_Å3": {"Co": 11.1, "Si": 10.0}}, "ground_state": {"method": "r²SCAN", "program": "our DFT code", "energy_above_hull_meV_per_atom": 29, "magnetic_order": "none"}, "notes_on_the_results": {"notes": ["The remaining notes are on the crystal's structure and ground state.", "The crystal lies 29 meV per atom above another structure of this formula, a measured one (COD 1010036) in space group P2_13."]}, "run_times": {"this_property": ["Our DFT code, r²SCAN single point with Bader charges (8 atoms, 1,080 k-points): 28 s on 16 vCPUs (AMD EPYC)."]}}